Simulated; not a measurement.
{"formula": "Sc4PtAl", "space_group": "F-43m", "property": "relaxed structure and formation energy", "method": {"name": "r²SCAN", "program": "dft", "known_error": "On alloys and other crystals with few anions or none in our tests, it missed measured formation enthalpies by 0.05 eV per atom and volumes by 1.5% on average. Its competing phases and elements may have used any of our builds. Put on one zero, their energies agreed within 0.13 meV per atom in nine of ten, but about one magnetic run in fifty ended in another state."}, "notes": ["A learned potential took the relaxation's first steps, and DFT finished it. No distortion of lower symmetry was looked for, except any that an order of spins or orbitals brings, so the crystal may be unstable against one.", "The values with spin–orbit coupling rest on a further run, with no atom moved and the spins started along c. All the others leave it out.", "The hull is built from a list of measured and predicted phases of these elements, in the same method. Most of those were relaxed by a learned potential and then loosely by DFT, which in a few left the potential's cell as it was.", "In our tests the cohesive energies of 22 transition metals missed by 0.4 eV per atom on average, and a compound carries its elements' errors in proportion.", "The states at the Fermi level are averaged over about 0.1 eV.", "A label such as Sc1 counts that element's sites, in the structure's order.", "The formation energy is relative to hcp Sc (ferromagnetic in r²SCAN, unlike the real metal; the moments lower that metal by about 40 meV per Sc atom), fcc Pt and fcc Al.", "Our list of phases has no other structure of this formula, so none was compared."], "caution": "Some of these results are doubtful; see the notes after them.", "values": {"formation_energy_eV_per_atom": -0.701, "energy_above_hull_meV_per_atom": 10, "cohesive_energy_eV_per_atom": 4.93, "band_gap_eV": 0.0, "states_at_fermi_level_per_eV_per_atom": 0.79, "unenhanced_sommerfeld_coefficient_mJ_per_K2_per_mol_of_atoms": 1.87, "density_g_per_cm3": 5.22, "volume_Å3_per_atom": 21.31, "magnetic_order": "ferromagnetic", "kind_of_order_is_decided_in_this_method": true, "net_moment_μB_per_formula_unit": 0.99, "formation_energy_with_spin_orbit_eV_per_atom": -0.702, "band_gap_with_spin_orbit_eV": 0.0, "states_at_fermi_level_with_spin_orbit_per_eV_per_atom": 0.89, "dimensions_of_bonding": 3, "is_polar": false, "nearest_neighbours_Å": {"Sc–Pt": 2.66, "Al–Al": 2.91, "Sc–Al": 3.04}, "neighbours": {"Sc1": "3 Pt at 2.70 Å, 3 Al at 3.06 Å and 6 Sc (3 at 3.25 and 3 at 3.29 Å) [distorted icosahedron]", "Sc2": "2 Al at 3.04 Å, 2 Pt at 3.25 Å and 10 Sc (2 at 3.25 and 8 at 3.35 Å)", "Sc3": "2 Pt at 2.66 Å (151° apart), 2 Al at 3.19 Å and 10 Sc (2 at 3.29, 4 at 3.35 and 4 at 3.51 Å)", "Pt": "9 Sc (3 at 2.66, 3 at 2.70 and 3 at 3.25 Å)", "Al": "3 Al at 2.91 Å and 9 Sc (3 at 3.04, 3 at 3.06 and 3 at 3.19 Å) [icosahedron]"}, "shortest_distances_of_other_pairs_Å": {"Pt–Pt": 3.82}, "lowest_mixture_of_other_formulas": [{"formula": "Sc2Al", "space_group": "P6_3/mmc", "share_of_atoms": 0.5, "formation_energy_eV_per_atom": -0.376, "structure_is_from": "the Materials Project"}, {"formula": "Sc2Pt", "space_group": "Pnma", "share_of_atoms": 0.5, "formation_energy_eV_per_atom": -1.047, "structure_is_from": "the Materials Project"}], "energy_above_that_mixture_meV_per_atom": 10}, "structure": {"cell": {"a": 12.694}, "sites": [["Sc", "16e", 0.1066, 0.1066, 0.1066], ["Sc", "24f", 0.3134, 0, 0], ["Sc", "24g", 0.5545, 0.25, 0.25], ["Pt", "16e", 0.8937, 0.8937, 0.8937], ["Al", "16e", 0.3311, 0.3311, 0.3311]], "relaxed_in": "r²SCAN", "before_relaxation": {"source": "a calculated one from the Alexandria database", "space_group": "F-43m", "cell": {"a": 12.695}, "sites": [["Sc", "16e", 0.1078, 0.1078, 0.1078], ["Sc", "24f", 0.3134, 0, 0], ["Sc", "24g", 0.5564, 0.25, 0.25], ["Pt", "16e", 0.8946, 0.8946, 0.8946], ["Al", "16e", 0.3312, 0.3312, 0.3312]]}}, "notes_on_the_results": {"notes": ["The relaxed crystal is itself among the listed phases, one from Alexandria.", "DFT often gives a metal weak moments that the real one lacks, so this one's may not be real."]}, "run_times": {"relaxation_and_ground_state": ["The learned potential PET-MAD, first guess at the structure, which DFT may not use (24 atoms): 13 s on 4 vCPUs (AMD EPYC).", "r²SCAN single point (24 atoms, 3×3×3 k-mesh, spin-polarised): 3 s on one H100 GPU.", "r²SCAN single point, 7 runs: from 11 s (24 atoms, 4×4×4 k-mesh, light settings) to 24 min (48 atoms, 32 k-points, spin-polarised, light settings) on 4 vCPUs, summing to 35 min.", "r²SCAN single point, 3 runs (spin-polarised): from 44 s (24 atoms, 4×4×4 k-mesh, light settings) to 91 s (48 atoms, 32 k-points, light settings) on 16 vCPUs (AMD EPYC), summing to 3.0 min.", "r²SCAN relaxation (24 atoms, 5×5×5 k-mesh, spin-polarised, 4 steps): 43 s on 16 vCPUs (AMD EPYC).", "r²SCAN relaxation (24 atoms, 5×5×5 k-mesh, 4 steps): 4 s on one H100 GPU.", "r²SCAN single point with band energies (24 atoms, 6×6×6 k-mesh, bands at 32 k-points, spin-polarised): 74 s on 16 vCPUs (AMD EPYC).", "r²SCAN single point with density of states (24 atoms, 4×4×4 k-mesh, 8×8×8 k-mesh for the density of states, spin-polarised): 3.8 min on 4 vCPUs (Intel Xeon Platinum 8259CL).", "r²SCAN+SOC single point with density of states (24 atoms, 4×4×4 k-mesh, 8×8×8 k-mesh for the density of states): 3.0 min on 16 vCPUs (AMD EPYC).", "Together these used 4.7 vCPU-hours and 7 s of an H100."]}}